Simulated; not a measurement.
{"what": "The least recoil energy that knocks TiF off a surface, as in sputtering and in the ion step of plasma atomic layer etching", "surface": "bare TiN(100), then modified (added F: 16 in the cell, or 22.4 per nm²)", "kick": "It's given to the group TiF, led by its Ti, along the outward normal. All its atoms get the same velocity, whereas a real collision usually hits one. Of a recoil of the Ti alone, only 72% would be the motion of the group as a whole, so its threshold could be quite different.", "series": "Other records change the material, its ending, the modifier, its coverage, the kicked atoms or the angle.", "method": "Born–Oppenheimer molecular dynamics in plane-wave PAW DFT, with r²SCAN in VASP, a cutoff of 400 eV and no dipole correction. It has a shifted 2×2 mesh, Gaussian smearing of 0.2 eV, whose free energy it follows, and the PAW files F, N and Ti_pv.", "search": "The kicked atoms are given one common velocity, and the rest start still, at 0 K. Velocity Verlet moves them on VASP's forces, with no thermostat and a time step that keeps each move under about 0.1 Å. As bonds stretch, the electrons are solved again from spin-polarised starts, and a lower state is taken. A trial near the threshold then goes back to about where that state became the lower. The energy that it still gains is added to the outward motion of the kicked atoms and their ligands. A trial ends once the leading atom has turned back, or has come clear, with whatever it carries, by 2.5 Å more than the covalent radii's sum and at least 4 Å, or by 0.8 Å less once it's over the whole slab and pulled by under 0.2 eV/Å. One that does neither in 1.6 ps or 700 steps, or that nears the slab's next image, counts as not leaving. One that is clear counts as leaving if it has energy to spare. That is its kinetic energy along the normal, less the binding that remains and the numerical drift of the total energy, of which a hot molecule, or one with atoms that weren't kicked, is charged only its rise's share. The binding comes from the slab and the fragment calculated apart, each neutral and as it stands. Kicks are tried until one that takes it off and one that doesn't lie within 6%. That assumes that a stronger kick never does less, which can fail where the atom runs into others or can take them with it. Where that seemed likely, a weaker kick was tried too.", "limits": "This is one site and one direction, and counts only the first flight. What leaves is taken to be neutral, and the electrons stay in their lowest state that was found. Their total spin is free to change, which a real flight may be too quick for, and would then cost more. There are no vibrations, which would spread the threshold, and no spin–orbit coupling, which would lower it for a heavy open-shell atom. It isn't the ion energy at which sputtering begins, since an ion passes on only part of its energy, and that has to be turned outwards.", "check_against_measurements": "Three thresholds in r²SCAN were checked against electron-beam damage. A threshold's largest part is the energy to free an atom, which was checked by 24 elements' cohesive energies, without zero-point or spin–orbit terms. In r²SCAN those are a mean of 0.36 eV (6%) off, and the differences between elements 0.51 eV (25%), of which 94% have the right sign. The three thresholds meet the marks that were set beforehand, and those differences miss theirs, of 20%. Neither check has a surface of this sort, so it's unchecked.", "slab": "Ti₃₂F₁₆N₃₂, over 71 Å². The slab was cut from the bulk crystal, with 4 atomic layers. The lowest 2 are held at the bulk's places. The modified layer is the lowest, in r²SCAN+rVV10 in our DFT code, of those that learned potentials proposed after 27,015 trial structures. A plasma leaves a layer that is less ordered, and often thicker. A plane of 8 F lies under all the host's free atoms, and parts them from the held layers by 4.0 Å. So the top is in effect a thin sheet on that plane, which a real surface may not form. Its lattice is r²SCAN+rVV10's, from our DFT code. Its free atoms were relaxed in r²SCAN in VASP, to a largest force of 0.03 eV/Å.", "threshold_in_r²SCAN": {"eV": 11.4, "between_eV": [10.96, 11.56], "found": "where the spare energy vanishes, by interpolation", "the_Ti_leaves_just_above_it_as": "TiF", "ratio_to_the_frozen_removal_energy": 1.16}, "the_kicked_atoms": {"about": "In r²SCAN, before the kick. Bonds are judged by distance, up to 1.25 times the covalent radii's sum, but none is counted between a compound's cations, and only one for an H on a non-metal. Bader's charges scatter by about 0.1 e between like atoms.", "kicked_mass_Da": 66.9, "depth_of_the_Ti_under_the_highest_atom_Å": 1.77, "bonds_to_the_rest_Å": {"Ti–N": [2.13, 2.13, 2.13, 2.13, 2.23]}, "bonds_within_the_group_Å": {"Ti–F": [1.76]}, "Bader_charges_e": {"the_kicked_Ti": 2.06, "the_whole_group": 1.49, "mean_of_the_atoms_that_hold_it": {"N": -1.59}}}, "frozen_removal_energy": {"about": "The energy to take the kicked atoms far away with every atom frozen, theirs and the slab's, as single points on the r²SCAN structure. The slab and the free atoms are each neutral, and each the lowest that a few starting spins led to. The other methods start from r²SCAN's electronic states, and only rVV10 has long-range dispersion. Nothing relaxes, so it's more than a desorption energy.", "eV": {"r²SCAN": 9.87, "r²SCAN+rVV10": 10.25, "PBEsol": 10.59, "RPBE": 8.76}, "the_methods": "agree that it costs energy", "spread_eV": 1.82, "spread_%_of_r²SCAN's": 18.5, "moments_in_r²SCAN_μB": {"free TiF": 3, "the slab that is left": 0.0}}, "trials_in_r²SCAN": [{"kick_eV": 10.96, "outcome": "TiF comes clear, but would fall back", "after_fs": 218, "steps_calculated": 103, "highest_rise_of_the_group's_centre_Å": 5.77, "kinetic_energy_along_the_normal_eV": 0.29, "binding_that_remains_eV": 1.0, "spare_eV": -0.59, "gained_by_changes_of_spin_state_eV": 0.1, "drift_of_the_total_energy_%_of_the_kick": -1.8}, {"kick_eV": 11.56, "outcome": "TiF leaves", "after_fs": 186, "steps_calculated": 90, "highest_rise_of_the_group's_centre_Å": 6.07, "kinetic_energy_along_the_normal_eV": 1.17, "binding_that_remains_eV": 1.06, "spare_eV": 0.17, "drift_of_the_total_energy_%_of_the_kick": -0.6}, {"kick_eV": 14.12, "outcome": "TiF leaves", "after_fs": 135, "steps_calculated": 70, "highest_rise_of_the_group's_centre_Å": 6.13, "kinetic_energy_along_the_normal_eV": 4.37, "binding_that_remains_eV": 1.03, "spare_eV": 3.3, "drift_of_the_total_energy_%_of_the_kick": 0.3}], "tests_of_the_method": {"The frozen removal energy in r²SCAN on a shifted 4×4 mesh": {"eV": 9.62, "difference_eV": -0.24, "difference_%": -2.5}}, "structure": {"about": "In Å, with atoms counted from 0.", "cell": [[8.449, 0.0, 0.0], [0.0, 8.449, 0.0], [0.0, 0.0, 24.1]], "symbols": ["Ti", "Ti", "Ti", "Ti", "Ti", "Ti", "Ti", "Ti", "N", "N", "N", "N", "N", "N", "N", "N", "Ti", "Ti", "Ti", "Ti", "Ti", "Ti", "Ti", "Ti", "N", "N", "N", "N", "N", "N", "N", "N", "Ti", "Ti", "N", "N", "Ti", "Ti", "N", "N", "F", "F", "F", "F", "Ti", "Ti", "N", "N", "Ti", "Ti", "N", "N", "F", "F", "F", "F", "Ti", "Ti", "N", "N", "Ti", "Ti", "N", "N", "F", "F", "F", "F", "Ti", "Ti", "N", "N", "Ti", "Ti", "N", "N", "F", "F", "F", "F"], "positions": [[2.112, 4.224, 2.0], [4.224, 6.336, 2.0], [2.112, 0.0, 2.0], [4.224, 2.112, 2.0], [6.336, 4.224, 2.0], [0.0, 6.336, 2.0], [6.336, 0.0, 2.0], [0.0, 2.112, 2.0], [4.224, 4.224, 2.0], [6.336, 6.336, 2.0], [4.224, 0.0, 2.0], [6.336, 2.112, 2.0], [0.0, 4.224, 2.0], [2.112, 6.336, 2.0], [0.0, 0.0, 2.0], [2.112, 2.112, 2.0], [4.224, 4.224, 4.112], [6.336, 6.336, 4.112], [4.224, 0.0, 4.112], [6.336, 2.112, 4.112], [0.0, 4.224, 4.112], [2.112, 6.336, 4.112], [0.0, 0.0, 4.112], [2.112, 2.112, 4.112], [6.336, 4.224, 4.112], [0.0, 6.336, 4.112], [6.336, 0.0, 4.112], [0.0, 2.112, 4.112], [2.112, 4.224, 4.112], [4.224, 6.336, 4.112], [2.112, 0.0, 4.112], [4.224, 2.112, 4.112], [8.448, 8.447, 8.076], [2.11, 10.559, 8.076], [2.112, 8.448, 8.173], [4.224, 10.561, 8.173], [2.111, 8.448, 10.404], [4.224, 10.56, 10.404], [4.224, 8.448, 10.116], [6.336, 10.56, 10.116], [8.448, 8.448, 6.103], [2.112, 10.56, 6.102], [2.11, 8.448, 12.169], [8.449, 6.337, 12.169], [10.562, 6.337, 8.076], [4.225, 8.449, 8.076], [4.224, 6.336, 8.173], [6.336, 8.448, 8.173], [4.223, 6.336, 10.404], [6.336, 8.448, 10.404], [6.336, 6.335, 10.116], [8.448, 8.448, 10.116], [10.56, 6.336, 6.102], [4.224, 8.448, 6.103], [4.224, 6.336, 12.169], [10.559, 4.223, 12.169], [6.337, 10.561, 8.076], [0.001, 12.674, 8.076], [0.0, 10.561, 8.173], [2.112, 12.672, 8.173], [-0.001, 10.56, 10.404], [2.112, 12.672, 10.404], [2.112, 10.56, 10.116], [4.223, 12.672, 10.116], [6.336, 10.56, 6.102], [0.0, 12.673, 6.103], [0.0, 10.561, 12.169], [6.334, 8.448, 12.169], [12.672, 4.222, 8.076], [6.335, 6.335, 8.076], [6.336, 4.224, 8.173], [8.449, 6.336, 8.173], [6.336, 4.223, 10.404], [8.448, 6.335, 10.404], [8.448, 4.224, 10.116], [10.561, 6.336, 10.116], [12.673, 4.224, 6.103], [6.336, 6.336, 6.102], [6.334, 4.224, 12.169], [12.673, 2.112, 12.169]], "held_atoms": [0, 1, 2, 3, 4, 5, 6, 7, 8, 9, 10, 11, 12, 13, 14, 15, 16, 17, 18, 19, 20, 21, 22, 23, 24, 25, 26, 27, 28, 29, 30, 31], "kicked_atoms": [36, 42], "direction_of_the_kick": [0, 0, 1], "moves_of_over_0.2_Å_by_the_end_of_the_trial_at_11.56_eV": {"Ti 36": [0.15, -0.1, 6.05], "Ti 37": [-0.23, -0.21, 0.1], "F 42": [0.01, -0.01, 6.1], "F 43": [0.43, 0.45, 0.09], "Ti 48": [-0.24, 0.24, 0.12], "F 54": [-0.45, 0.46, 0.1], "Ti 60": [0.2, -0.2, 0.09], "F 66": [0.41, -0.41, 0.08], "N 70": [0.0, 0.0, 0.2], "Ti 73": [0.21, 0.23, 0.1], "F 79": [-0.43, -0.43, 0.09]}}, "run_times": ["r²SCAN relaxation in VASP (80 atoms): 1,964 s on 32 vCPUs (AMD EPYC).", "single point in VASP (r²SCAN), 7 runs (78 to 80 atoms): 205 to 1,221 s each on 32 vCPUs (AMD EPYC, Intel Xeon).", "single points of a free atom or molecule in VASP, in several spin states (r²SCAN), 4 runs (2 atoms): 180 to 258 s each on 16 vCPUs (AMD EPYC, Intel Xeon).", "a leg of a r²SCAN trajectory in VASP, 17 runs (80 atoms): 3,614 to 12,175 s each on 32 vCPUs (AMD EPYC, Intel Xeon).", "single points in VASP (r²SCAN, r²SCAN+rVV10, PBEsol, RPBE), 2 runs (78 to 80 atoms): 417 to 480 s each on 32 vCPUs (AMD EPYC).", "single points of a free atom or molecule in VASP, in several spin states (r²SCAN, r²SCAN+rVV10, PBEsol, RPBE) (2 atoms): 237 s on 16 vCPUs (AMD EPYC).", "r²SCAN single point in VASP, with Bader's charges by critic2 (80 atoms): 287 s on 32 vCPUs (AMD EPYC)."]}